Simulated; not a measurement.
{"formula": "BaAgSn3", "space_group": "I4mm", "property": "surface energy and work function", "of": {"face": "(1 0 1)", "terminations": ["half a plane of Ba, with Sn at 1.15 Å and Ag at 1.67 Å beneath it as cut", "half a plane of Ba, with Sn at 1.16 Å and Sn at 1.83 Å beneath it as cut"]}, "method": {"name": "r²SCAN on a slab", "program": "dft", "known_error": "In our r²SCAN tests, work functions were 0.2 eV too low on average and up to 0.7 (37 faces of 16 crystals), and five elements' mean surface energies within 21% of measurement; compounds' are untested."}, "notes": ["The surface stress is rough: in our test on one face of a metal, it went from 0.8 to 1.9 N/m with the mesh and the thickness.", "The cut leaves half of one plane on each side, and a face that ends in a whole plane can have very different values.", "The cut breaks 19.1 Ba–Sn (3.76 to 3.80 Å), 8.0 Ba–Ag (3.91 to 4.09 Å), 3.2 Ag–Sn (2.83 Å) and 3.2 Sn–Sn (3.03 Å) bonds per nm², for the two new faces together.", "The slab's two sides differ, so its energy and stress are their means, and any pair of numbers is in the order of the terminations.", "The slab is bare and stoichiometric. A learned potential (PET-OMat) chose its cut and starting positions, from which r²SCAN relaxed it, with its middle held. A reconstruction may have been missed, and no other thickness was tried.", "The values leave out spin–orbit coupling."], "values": {"mean_surface_energy_J_per_m2": 0.61, "work_function_eV": [2.83, 2.92], "mean_tensile_surface_stress_averaged_over_directions_N_per_m": 0.6, "outer_atoms_move_out_from_slab_middle_A": [{"Ba": -0.39}, {"Ba": -0.42}]}, "structure": {"cell": {"a": 5.059, "c": 11.349}, "sites": [["Ba", "2a", 0, 0, 0], ["Ag", "2a", 0, 0, 0.3607], ["Sn", "2a", 0, 0, 0.6031], ["Sn", "4b", 0, 0.5, 0.2497]], "relaxed_in": "r²SCAN", "starting_structure": "a calculated one from the Open Quantum Materials Database", "slab": {"atoms": 30, "thickness_A": 13.9, "surface_cell": {"a": 6.71, "b": 9.81, "gamma": 107.2}}}, "ground_state": {"method": "r²SCAN", "program": "dft", "energy_above_hull_meV_per_atom": 0, "magnetic_order": "none"}, "notes_on_the_results": {"notes": ["Another cut of this face gives 0.64 J/m², as the mean of its two sides."]}, "run_times": {"this_property": ["The learned potential PET-OMat, first guess at the structure, which DFT may not use (5 atoms): 8 s on 4 vCPUs (Intel Xeon).", "The learned potential PET-OMat, screening and relaxations of candidate slabs, 3 runs (at most 112 atoms): from 29 s (1 face) to 3.3 min (12 faces) on 16 vCPUs, summing to 4.7 min.", "r²SCAN relaxation in a fixed cell, 5 runs (cell with vacuum): from 35 s (15 atoms, 64 k-points, 4 steps) to 2.5 min (30 atoms, 24 k-points, 5 steps) on 16 vCPUs, summing to 7.1 min.", "r²SCAN single point, 7 runs: from 33 s (15 atoms, 121 k-points, cell with vacuum) to 2.1 min (10 atoms, 810 k-points) on 16 vCPUs, summing to 9.1 min.", "r²SCAN single point, 3 runs (5 atoms): from 56 s (1,452 k-points) to 1.9 min (1,584 k-points) on 4 vCPUs (AMD EPYC), summing to 4.0 min.", "Together these used 5.8 vCPU-hours.", "These runs were for 5 cuts of its faces together."]}}